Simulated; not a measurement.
{"formula": "Cs10Te4Se", "space_group": "I4/m", "property": "electric field gradients and quadrupole couplings", "method": {"name": "r²SCAN+rVV10", "program": "dft", "known_error": "In our tests on 74 crystals, 83 quadrupole couplings of various elements lay typically 10% from the measured ones, and within 25% four times in five, though small ones can be far off."}, "notes": ["The gradients are for atoms at rest. Vzz is the tensor's principal value of largest size. A coupling is the size of eQVzz/h, for the isotope's tabulated quadrupole moment Q (Stone, IAEA, INDC(NDS)-0833, 2021). A site's number counts its element's sites in the structure's order.", "Spin–orbit coupling is left out, which can move the gradients at and beside Te. In our tests it moved some heavy elements' by next to nothing, and Bi's in Bi₂Se₃ by over half.", "The remaining notes are on the crystal's structure and ground state.", "The gap in r²SCAN+rVV10 is typically 20 to 30% too narrow, by our tests.", "With spin–orbit coupling a gap in r²SCAN+rVV10 is usually too narrow, so it needn't be nearer the real one than the gap without."], "caution": "Some of these results are doubtful; see the notes after them.", "structure": {"cell": {"a": 13.838, "c": 8.764}, "sites": [["Cs", "4d", 0, 0.5, 0.25], ["Cs", "16i", 0.0967, 0.1938, 0.241], ["Te", "8h", 0.2025, 0.3992, 0], ["Se", "2a", 0, 0, 0]], "relaxed_in": "r²SCAN+rVV10", "starting_structure": "a calculated one from the Alexandria database"}, "values": {"sites": {"Cs1": {"Vzz_1e21_V_per_m2": 0.56, "asymmetry": 0.0, "Vzz_axis": "along c", "isotope": "133Cs", "quadrupole_coupling_size_MHz": 0.047, "highest_NQR_line_MHz": 0.01}, "Cs2": {"Vzz_1e21_V_per_m2": -1.67, "asymmetry": 0.31, "Vzz_axis": "towards a neighbouring Se", "isotope": "133Cs", "quadrupole_coupling_size_MHz": 0.139, "highest_NQR_line_MHz": 0.029}, "Te": {"Vzz_1e21_V_per_m2": 0.44, "asymmetry": 0.89}, "Se": {"Vzz_1e21_V_per_m2": 0.058, "asymmetry": 0.0}}}, "ground_state": {"method": "r²SCAN+rVV10", "program": "dft", "energy_above_hull_meV_per_atom": 22, "magnetic_order": "none"}, "notes_on_the_results": {"notes": ["Where the asymmetry is near 1, Vzz's sign and axis say little."]}, "run_times": {"this_property": ["r²SCAN+rVV10 single point with electric field gradients (15 atoms, 45 k-points): 14 s on 16 vCPUs (AMD EPYC)."]}}